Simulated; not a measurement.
{"formula": "Cu3Ag", "space_group": "C2/m", "property": "Bader charges", "method": {"name": "r²SCAN, with Bader's analysis of the density", "program": "our DFT code", "known_error": "In our tests on over 100 crystals, our DFT code's and VASP's mean charges of an element differed by 0.01 e in the median, and by about 0.3 e at most, in perchlorates, where our DFT code's match a calculation with all the electrons."}, "notes": ["Sites are numbered by element in the order of the structure's list, and are given only where an element's atoms differ by 0.05 e or more.", "A Bader charge is not an oxidation state: in a salt it's usually smaller, and in an alloy it also counts how the atoms share the space.", "Our own script averages the atoms' charges, and gives any maximum of the density on a bond between two like atoms of a non-metal or metalloid to those atoms.", "Electrons between the atoms, as in an electride, count as an atom's unless the density has a maximum there."], "caution": "The crystal's structure or ground state is in some doubt; see the notes after the results.", "values": {"mean_charges_e": {"Cu": 0.04, "Ag": -0.13}, "charges_of_unlike_sites_e": {"Cu1": 0.07, "Cu2": 0.01, "Cu3": 0.05, "Cu4": 0.04}, "mean_basin_volumes_Å3": {"Cu": 12.2, "Ag": 15.4}}, "structure": {"cell": {"a": 17.12, "b": 2.682, "c": 4.534, "beta": 93.01}, "sites": [["Cu", "2a", 0, 0, 0], ["Cu", "2d", 0, 0.5, 0.5], ["Cu", "4i", 0.1214, 0, 0.3649], ["Cu", "4i", 0.2559, 0, 0.7347], ["Ag", "4i", 0.3723, 0, 0.1367]], "relaxed_in": "r²SCAN", "starting_structure": "a calculated one from the Open Quantum Materials Database"}, "ground_state": {"method": "r²SCAN", "program": "our DFT code", "energy_above_hull_meV_per_atom": 109, "magnetic_order": "none"}, "notes_on_the_results": {"notes": ["The remaining notes are on the crystal's structure and ground state.", "Another structure of this formula, one from OQMD in space group P4/nmm, lies 51 meV per atom below the crystal."]}, "run_times": {"this_property": ["Our DFT code, r²SCAN single point with Bader charges (8 atoms, 960 k-points): 30 s on 16 vCPUs (Intel Xeon)."]}}